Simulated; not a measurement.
{"formula": "CaS", "space_group": "Fm-3m", "property": "relaxed structure and ground state", "method": {"name": "revPBE", "program": "dft", "in_general": "The crystal is relaxed with density functional theory in a plane-wave PAW code, using revPBE, a GGA functional, with spin. DFT starts from a learned potential's guess (PET-MAD or PET-OMat) where that lies near the starting structure, and from the starting structure too where the guess goes far. A few collinear magnetic orders are tried wherever a moment survives, and the relaxation keeps the starting symmetry unless such an order lowers it. All this is at 0 K, for perfectly ordered crystals, without zero-point energy, spin–orbit coupling, a Hubbard U or long-range dispersion forces."}, "values": {"volume_Å3_per_atom": 23.99, "density_g_per_cm3": 2.5, "formation_energy_eV_per_atom": -2.093, "band_gap_eV": 2.54, "least_direct_gap_eV": 3.31, "magnetic_order": "none"}, "structure": {"cell": {"a": 5.768}, "sites": [["Ca", "4a", 0, 0, 0], ["S", "4b", 0.5, 0.5, 0.5]], "relaxed_in": "revPBE", "starting_structure": "a measured one from the Crystallography Open Database", "before_relaxation": {"space_group": "Fm-3m", "cell": {"a": 5.69}, "sites": [["Ca", "4a", 0, 0, 0], ["S", "4b", 0.5, 0.5, 0.5]]}}, "measured": ["Measured at an unlisted temperature: a = 5.690 Å (Wyckoff, Crystal Structures, volume 1, 1963; COD 9008606). The relaxed volume is 4.2% larger."], "notes_on_the_results": {"notes": ["Relaxed CaS: space group Fm-3m, 2 atoms in the primitive cell, 23.99 Å³ per atom, 2.50 g/cm³", "Neighbours: Ca has 6 S at 2.88 Å [CaS₆ octahedron]. S has 6 Ca at 2.88 Å.", "Formation energy: −2.093 eV per atom, from fcc Ca (space group Fm-3m) and orthorhombic S₈ (space group Fddd).", "Magnetism: no moments survive from a start with parallel spins.", "Band gap (revPBE): 2.54 eV, indirect, from Γ to X. The least direct gap is 3.31 eV, at X."]}, "run_times": {"this_calculation": ["revPBE single point, 2 runs (2 atoms): 1 s (6×6×6 k-mesh, spin-polarised) and 1 s (9×9×9 k-mesh) on 4 vCPUs (Intel Xeon).", "revPBE relaxation (2 atoms, 6×6×6 k-mesh, 5 steps): 2 s on 4 vCPUs (AMD EPYC).", "revPBE single point with band energies, 2 runs (2 atoms, 6×6×6 k-mesh): 1 s (bands at 52 k-points) and 2 s (bands at 5 k-points) on 4 vCPUs.", "Together these used 28 vCPU-seconds."]}}